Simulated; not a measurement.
{"formula": "Zr3PS3", "space_group": "I4_132", "property": "band gap", "method": {"name": "HSE06, without phonons or spin–orbit coupling, but for the values that name the coupling", "program": "dft", "known_error": "In our tests on 27 semiconductors to which it gave under 1 eV, HSE06 missed the measured gap by 0.2 eV on average."}, "notes": ["HSE06's band edges were sought on its k-mesh, at points where the ground state's bands lie at or near their edges, and where its own levels pointed to a narrower gap. So a place that symmetry doesn't fix is usually taken from those bands, and is only rough.", "The change that spin–orbit coupling makes to the gap is from HSE06 made self-consistent with it.", "Coordinates of k are in the reciprocal axes of the conventional cell."], "structure": {"cell": {"a": 10.423}, "sites": [["Zr", "24g", 0.125, 0.12, 0.37], ["P", "8a", 0.125, 0.125, 0.125], ["S", "24h", 0.125, 0.3762, 0.8738]], "relaxed_in": "r²SCAN", "starting_structure": "a calculated one from the Alexandria database"}, "values": {"band_gap_eV": 0.24, "gap_type": "indirect", "valence_top_at": "near k = (0.33, 0, 0)", "conduction_bottom_at": "near k = (0.61, 0.39, 0)", "least_direct_gap_eV": 0.54, "least_direct_gap_at": "near k = (0.33, 0.33, 0.33)", "band_gap_with_spin_orbit_eV": 0.22, "least_direct_gap_with_spin_orbit_eV": 0.54}, "ground_state": {"method": "r²SCAN", "program": "dft", "energy_above_hull_meV_per_atom": 0, "band_gap_eV": 0.12, "magnetic_order": "none"}, "notes_on_the_results": {"notes": ["At their nearest, the two edges' k-points lie 0.29 Å⁻¹ apart."]}, "run_times": {"this_property": ["HSE06 single point with band energies, 7 runs (28 atoms): from 37 s (2×2×2 k-mesh, bands at 4 k-points) to 2.0 min (3×3×3 k-mesh, bands at 5 k-points) on 16 vCPUs (AMD EPYC), summing to 8.9 min.", "r²SCAN+SOC single point with band energies (28 atoms, 3×3×3 k-mesh, with a search for the band edges over many further k-points): 25 s on 16 vCPUs (AMD EPYC).", "HSE06+SOC single point with band energies, 4 runs (28 atoms, 2×2×2 k-mesh): from 2.9 min (bands at 3 k-points) to 5.0 min (bands at 6 k-points) on 32 vCPUs (AMD EPYC), summing to 17 min.", "Together these used 12 vCPU-hours."]}}